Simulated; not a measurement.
{"formula": "LiSr3As2H", "space_group": "Pnma", "property": "lattice thermal conductivity", "of": {"temperature_K": 600}, "method": {"name": "the phonons' Boltzmann equation with three-phonon, four-phonon and isotope scattering, and wave-like tunnelling between branches, on forces from r²SCAN", "program": "The DFT code, phono3py 4.13 and FourPhonon 1.3, with our own scripts for the force constants", "known_error": "In our test of r²SCAN near 300 K on 7 crystals with such strongly damped phonons, it was typically a factor of 1.4 from the measured value, and mostly too low. None of those was a metal or a magnet, or held hydrogen."}, "notes": ["The crystal is taken as perfectly ordered, and any mixing of its elements on one kind of site, as in a solid solution, would usually lower the conductivity, and greatly if their masses differ widely.", "The conductivity is a mean over directions, for the perfect lattice as it is at 0 K, whether or not that survives to this temperature.", "The force constants were fitted to the forces in 50 randomly displaced supercells, with Born charges found by perturbation theory with r²SCAN.", "The strongest bonds set the cubic forces' share, which says little of a loosely held atom.", "The carriers' medians are weighted by the heat that each mode carries, and that of the free path needn't be the product of the other two. These medians follow whichever modes still carry the heat, so more scattering can raise them.", "Branches are counted from the lowest at each wavevector.", "The phonons' mesh has 165 wavevectors, and a listed mode's share of the heat is that of all its equivalent wavevectors together. The modes nearest Γ also stand for the longer waves that the mesh misses, so their shares, and those of the lowest frequencies, depend on the mesh. The four-phonon rates are sampled at random, so the lifetime and share of a mode that is scattered mostly that way can be far off.", "Tunnelling between branches is in the conductivity, and is left out of the shares of the heat and of the medians.", "Hydrogen's zero-point motion is large, and its effect on the force constants is left out. In our test, r²SCAN gave LiH 1.5 times its measured conductivity, and NaH 3 times a pressed pellet's.", "An element's sites are numbered in the order in which the structure lists them.", "Wavevectors q are in the reciprocal axes of the conventional cell.", "The remaining notes are on the crystal's structure and ground state.", "The gap in r²SCAN is typically 20 to 30% too narrow, by our tests."], "caution": "Some of these results are doubtful; see the notes after them.", "structure": {"cell": {"a": 12.055, "b": 4.473, "c": 12.619}, "sites": [["Li", "4c", 0.1349, 0.25, 0.1431], ["Sr", "4c", 0.0624, 0.25, 0.3787], ["Sr", "4c", 0.2055, 0.25, 0.702], ["Sr", "4c", 0.3687, 0.25, 0.4399], ["As", "4c", 0.3127, 0.25, 0.0153], ["As", "4c", 0.4751, 0.25, 0.6759], ["H", "4c", 0.2385, 0.25, 0.2763]], "relaxed_in": "r²SCAN", "starting_structure": "a calculated one from the Materials Project"}, "values": {"conductivity_W_per_m_K": 1.2, "conductivity_by_axis_W_per_m_K": {"a": 1.2, "b": 1.4, "c": 0.88}, "isotopically_pure_conductivity_W_per_m_K": 1.2, "conductivity_in_100_nm_grains_W_per_m_K": 1.0, "conductivity_by_axis_within_one_100_nm_grain_W_per_m_K": {"a": 1.1, "b": 1.3, "c": 0.77}, "frequency_below_which_heat_is_carried_in_100_nm_grains_cm-1": {"50%": 56, "90%": 114}, "percent_of_heat_by_the_lowest_three_branches_in_100_nm_grains": 47, "lattice_thermal_diffusivity_mm2_per_s": 0.73, "isochoric_heat_capacity_MJ_per_m3_K": 1.62, "heat_carriers": {"median_free_path_nm": 10, "median_speed_km_per_s": 2.3, "median_lifetime_ps": 4.0, "percent_of_heat_capacity_that_carries_half_the_heat": 1.1}, "frequency_below_which_heat_is_carried_cm-1": {"50%": 51, "90%": 109}, "percent_of_heat_by_frequency_cm-1": {"0 to 40": 37, "40 to 60": 24, "60 to 80": 17, "80 to 100": 8, "100 to 120": 7, "120 to 140": 3, "over 140": 4}, "percent_of_heat_by_branch": {"1": 17, "2": 17, "3": 18, "4": 5, "5": 7, "6": 3, "7 to 84": 33}, "modes_that_carry_the_most_heat": [{"branch": 3, "at": "q = (1/5, 0, 0)", "equivalent_wavevectors": 2, "frequency_cm-1": 26, "speed_km_per_s": 4.6, "lifetime_ps": 17, "percent_of_heat": 3.7}, {"branch": 3, "at": "q = (0, 1/11, 0)", "equivalent_wavevectors": 2, "frequency_cm-1": 32, "speed_km_per_s": 4.5, "lifetime_ps": 12, "percent_of_heat": 3.3}, {"branch": 3, "at": "q = (1/5, 1/11, 0)", "equivalent_wavevectors": 4, "frequency_cm-1": 40, "speed_km_per_s": 4.4, "lifetime_ps": 6.3, "percent_of_heat": 2.7}, {"branch": 3, "at": "q = (0, 0, 1/3)", "equivalent_wavevectors": 2, "frequency_cm-1": 35, "speed_km_per_s": 3.5, "lifetime_ps": 11, "percent_of_heat": 2.6}, {"branch": 1, "at": "q = (1/5, 0, 1/3)", "equivalent_wavevectors": 4, "frequency_cm-1": 27, "speed_km_per_s": 2.5, "lifetime_ps": 14, "percent_of_heat": 2.5}, {"branch": 1, "at": "q = (1/5, 1/11, 1/3)", "equivalent_wavevectors": 8, "frequency_cm-1": 31, "speed_km_per_s": 2.3, "lifetime_ps": 8.6, "percent_of_heat": 2.1}, {"branch": 2, "at": "q = (1/5, 1/11, 0)", "equivalent_wavevectors": 4, "frequency_cm-1": 25, "speed_km_per_s": 2.8, "lifetime_ps": 12, "percent_of_heat": 2.0}, {"branch": 1, "at": "q = (0, 1/11, 1/3)", "equivalent_wavevectors": 4, "frequency_cm-1": 28, "speed_km_per_s": 2.3, "lifetime_ps": 12, "percent_of_heat": 1.8}], "heat_capacity_weighted_anharmonic_linewidth_percent_of_frequency": 5.0, "that_linewidth_without_four_phonon_scattering_percent": 1.6, "cubic_forces_at_classical_thermal_displacements_percent_of_harmonic": 25, "four_phonon_percent_of_heat_carrying_phonons_scattering": 16, "tunnelling_percent_of_conductivity": 19}, "ground_state": {"method": "r²SCAN", "program": "dft", "energy_above_hull_meV_per_atom": 0, "magnetic_order": "none"}, "notes_on_the_results": {"notes": ["The conductivity would be 26% higher without four-phonon scattering, and 1% lower in the relaxation-time approximation.", "Our own correction for the longest sound waves, which phono3py's mesh samples poorly, gives 11% of the conductivity.", "The grains' walls are taken to scatter every phonon. The conductivity in grains includes 0.22 W/(m K) of tunnelling, which was calculated again with the walls' scattering added to the modes' widths. The values by axis within one grain include tunnelling.", "Tunnelling isn't calculated again for the mean values without four-phonon scattering and with one isotope of each element, but is held at 0.22 W/(m K).", "By the fitted force constants, the lowest optical mode at Γ is 58 cm⁻¹, moving the atoms mostly along b, with 72% of its kinetic energy on Sr (56% on Sr1 and 13% on Sr3) and 28% on As (22% on As1); and the lowest mode of the waves that double the cell, at q = (0, 0, 1/2), is 36 cm⁻¹, moving the atoms mostly along b, with 65% of its kinetic energy on Sr (26% on Sr1 and 20% on Sr3) and 34% on As (18% on As1 and 16% on As2). Under 40 cm⁻¹ the fit can be off by tens of cm⁻¹, and can hide a weak instability. A mode can be low because its atoms are heavy, so these shares needn't show which atom is held most loosely.", "At 600 K its phonons are strongly damped. Heat then also shifts their frequencies, which is left out, and can change the value by a third or more.", "The widths and the four-phonon share may be too high, and the conductivity too low, since the crystal has stiff bonds, with phonons up to 918 cm⁻¹, and where such bonds swing, as in a molecular ion, this method can overstate four-phonon scattering.", "A separate calculation of its harmonic spectrum, by frozen waves, found no imaginary mode at its own wavevectors."]}, "run_times": {"this_property": ["Drawing of randomly displaced supercells: 2 s on 4 vCPUs (Intel Xeon).", "r²SCAN single point, 54 runs: from 18 s (84 atoms, 4 k-points) to 2.6 min (140 atoms, 2×2×2 k-mesh) on 16 vCPUs (Intel Xeon), summing to 50 min.", "r²SCAN DFPT permittivity and Born charges with their ground state (28 atoms, 24 k-points, further k-points of its own for the field's response): 3.6 min on 16 vCPUs (Intel Xeon).", "phono3py and FourPhonon, phonon Boltzmann transport with three-phonon scattering and randomly sampled four-phonon processes, after a fit of force constants to given forces (28 atoms, 165 three-phonon q-points): 5.5 min on 16 vCPUs (AMD EPYC).", "Together these used 16 vCPU-hours."]}}